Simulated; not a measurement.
{"formula": "Cd4Se3S", "space_group": "Pmn2_1", "property": "spontaneous polarisation and its reversal", "method": {"name": "r²SCAN+rVV10, by the Berry phase along a path from a relaxed non-polar structure, at 0 K", "program": "The DFT code, with our own scripts for that structure, the path, the branch and the barrier", "known_error": "In our tests on 22 ferroelectric phases, the polarisation at 0 K was typically 28% from the one measured at finite temperature and usually too high, by half or more in all five with barriers under 5 meV per atom. At worst it was 6.6 times the measured one in SrBi₂Ta₂O₉ and 3.5 times in Sn₂P₂S₆, or 1.9 and 2.3 times other published values, which we took up only after seeing those misses. No measurement tests the barrier or the field."}, "notes": ["The polarisation is the change from the reference, a non-polar structure halfway to the reversed crystal, on the one branch that the Berry phase follows over 7 points of a path from there to the crystal, which are interpolated and not relaxed. It is the charge that this route carries, and one that moves other atoms, or turns whole molecules, can give another size or the opposite sign.", "The reference was relaxed with its symmetry held, and is given with its own axes, origin and order of sites.", "The shifts of the crystal's sites run from the reference to the crystal, and are measured from the mean of the S atoms.", "The reference is the top of the path. Another route could be easier.", "The ideal field comes from the path's steepest slope of the energy against the polarisation, with the whole crystal turning over at once. Real crystals switch at far lower fields, by moving the walls between domains, if they don't break down first.", "Of five far references that were found, DFT was given only the two that a learned potential, PET-OMat, chose after relaxing each itself. No value here is the potential's.", "Beside a near reference, a far one is taken for the top of the polar well only where a firm path with a low barrier leads to it.", "The remaining notes are on the crystal's structure and ground state.", "The gap in r²SCAN+rVV10 is typically 20 to 30% too narrow, by our tests."], "caution": "Some of these results are doubtful; see the notes after them.", "values": {"spontaneous_polarisation_μC_per_cm2": 49.9, "switching_barrier_upper_bound_meV_per_atom": 84.1, "polar_well_depth_upper_bound_meV_per_atom": 84.1, "ideal_switching_field_upper_bound_MV_per_cm": 23.6, "its_components_along_the_axes_μC_per_cm2": {"c": -50.0}, "quanta_between_branches_μC_per_cm2": {"c": 25.3}, "shifts_along_the_polarisation_Å": {"Cd1": 0.84, "Cd2": 0.94, "Cd3": 0.83, "Se1": 0.0, "Se2": -0.01, "S": 0.0}, "reference_band_gap_eV": 0.82, "reference_energy_above_the_crystal_meV_per_atom": 84.1, "reference_structure": {"space_group": "Pmmn", "origin_choice": 2, "cell": {"a": 5.896, "b": 9.064, "c": 7.857}, "sites": [["Cd", "2a", 0.25, 0.25, 0.1711], ["Cd", "2b", 0.25, 0.75, 0.1525], ["Cd", "4e", 0.25, 0.506, 0.6716], ["Se", "2a", 0.25, 0.25, 0.8368], ["Se", "4e", 0.25, 0.5026, 0.3334], ["S", "2b", 0.25, 0.75, 0.8302]]}}, "structure": {"cell": {"a": 8.544, "b": 7.399, "c": 6.966}, "sites": [["Cd", "2a", 0, 0.1551, 0], ["Cd", "2a", 0, 0.83, 0.4846], ["Cd", "4b", 0.2437, 0.6707, 0.0009], ["Se", "2a", 0, 0.1633, 0.6203], ["Se", "4b", 0.2491, 0.3324, 0.1211], ["S", "2a", 0, 0.8316, 0.1202]], "relaxed_in": "r²SCAN+rVV10", "starting_structure": "a calculated one from the Alexandria database"}, "ground_state": {"method": "r²SCAN+rVV10", "program": "dft", "energy_above_hull_meV_per_atom": 2, "magnetic_order": "none"}, "notes_on_the_results": {"notes": ["The path has a gap at every point that was calculated.", "The search went on to far references, which take a large shear, or a shift of over 1.2 Å for some atom or 0.56 Å as a root mean square. Their paths' values are printed only for comparison, since a real crystal may well not switch by so long a route.", "A far one, in space group I4/mmm, lies 59.3 meV per atom above the crystal. It gives no firm polarisation, since it has no gap, or one under 0.15 eV, in r²SCAN+rVV10 (whose gaps are usually too narrow). Followed across the little gap that is left, its path gives a polarisation of 49.9 μC/cm² along −c and a barrier of at most 148 meV per atom, which are too unsure to be given as values.", "A far one, in space group Pmna, lies 273 meV per atom above the crystal. It gives no polarisation, since it has no gap, or one under 0.15 eV, in r²SCAN+rVV10 (whose gaps are usually too narrow)."]}, "run_times": {"this_property": ["r²SCAN+rVV10 relaxation, 7 runs (16 atoms): from 11 s (75 k-points, 4 steps) to 28 s (24 k-points, 14 steps) on 16 vCPUs (AMD EPYC), summing to 2.2 min.", "r²SCAN+rVV10 single point, 3 runs (16 atoms): from 13 s (294 k-points) to 20 s (240 k-points) on 16 vCPUs (AMD EPYC), summing to 49 s.", "r²SCAN+rVV10 single point (8 atoms, 600 k-points): 31 s on 4 vCPUs (AMD EPYC).", "r²SCAN+rVV10 single point with band energies, 3 runs: from 10 s (8 atoms, 245 k-points, bands at 114 k-points) to 17 s (16 atoms, 60 k-points, bands at 87 k-points) on 16 vCPUs (AMD EPYC), summing to 42 s.", "r²SCAN+rVV10 single point with band energies (8 atoms, 245 k-points, bands at 28 k-points): 15 s on 4 vCPUs (AMD EPYC).", "r²SCAN+rVV10 single point with Berry-phase polarisation, 18 runs (16 atoms): from 1.9 min (75 k-points) to 4.5 min (60 k-points) on 4 vCPUs (AMD EPYC), summing to 50 min.", "The learned potential PET-OMat, screening of polarisation-switching paths (16 atoms, 5 paths): 45 s on 4 vCPUs (AMD EPYC).", "Together these used 4.4 vCPU-hours."]}}